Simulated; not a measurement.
{"formula": "Y2Ru3Pd", "space_group": "R-3m", "property": "band gap", "method": {"name": "HSE06, without phonons or spin–orbit coupling", "program": "dft", "known_error": "In our tests HSE06 closed several narrow gaps, of up to 0.3 eV, and an optical one of 0.75 eV. A zero can also be false where the real crystal has a lower symmetry."}, "values": {"band_gap_eV": 0.0}, "structure": {"cell": {"a": 5.218, "c": 13.629}, "sites": [["Y", "6c", 0, 0, 0.3805], ["Ru", "9d", 0.5, 0, 0.5], ["Pd", "3a", 0, 0, 0]], "relaxed_in": "r²SCAN", "starting_structure": "a guess, made by putting other elements into another crystal's structure, and relaxing or resizing it with learned potentials"}, "ground_state": {"method": "r²SCAN", "program": "dft", "energy_above_hull_meV_per_atom": 41, "band_gap_eV": 0.0, "magnetic_order": "none"}, "run_times": {"this_property": ["HSE06 single point with band energies (6 atoms, 5×5×5 k-mesh, bands at 9 k-points): 22 s on 16 vCPUs (AMD EPYC)."]}}